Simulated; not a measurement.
{"formula": "TlVTeO6", "space_group": "P312", "property": "band gap", "method": {"name": "HSE06, without phonons or spin–orbit coupling, but for the values that name the coupling", "program": "dft", "known_error": "In our tests on 150 semiconductors to which it gave 1 to 4 eV, HSE06 missed the measured gap by 0.3 eV on average, and was up to about 1 eV too narrow in ionic ones."}, "notes": ["The change that spin–orbit coupling makes to the gap is from HSE06 made self-consistent with it."], "structure": {"cell": {"a": 5.122, "c": 6.125}, "sites": [["Tl", "1a", 0, 0, 0], ["V", "1d", "1/3", "2/3", 0.5], ["Te", "1f", "2/3", "1/3", 0.5], ["O", "6l", 0.0072, 0.3977, 0.6759]], "relaxed_in": "r²SCAN", "starting_structure": "a calculated one from the Alexandria database"}, "values": {"band_gap_eV": 1.26, "gap_type": "direct", "valence_top_at": "A", "conduction_bottom_at": "A", "least_direct_gap_eV": 1.26, "band_gap_with_spin_orbit_eV": 1.25, "least_direct_gap_with_spin_orbit_eV": 1.25}, "ground_state": {"method": "r²SCAN", "program": "dft", "energy_above_hull_meV_per_atom": 72, "band_gap_eV": 0.49, "band_gap_with_spin_orbit_eV": 0.49, "magnetic_order": "none"}, "notes_on_the_results": {"notes": ["The coupling changes the ground state's gap by at most a third, and on average narrows its direct gaps by under a third of the least one, so the bands are taken not to be inverted by it.", "The remaining notes are on the crystal's structure and ground state.", "The crystal lies 72 meV per atom above another structure of this formula, one built by analogy with a form of CsVTeO₆, in space group Ima2."]}, "run_times": {"this_property": ["HSE06 single point with band energies (9 atoms, 135 k-points, bands at 1 k-point): 21 s on 16 vCPUs (Intel Xeon).", "HSE06+SOC single point with band energies (9 atoms, 135 k-points, bands at 1 k-point): 5.0 min on 16 vCPUs (Intel Xeon).", "Together these used 85 vCPU-minutes."]}}